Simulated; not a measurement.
{"formula": "Pd4AgZn5", "space_group": "P4/mmm", "property": "relaxed structure and formation energy", "method": {"name": "r²SCAN", "program": "dft", "known_error": "On alloys and other crystals with few anions or none in our tests, it missed measured formation enthalpies by 0.05 eV per atom and volumes by 1.5% on average. Its competing phases and elements may have used any of our builds. Put on one zero, their energies agreed within 0.13 meV per atom in nine of ten, but about one magnetic run in fifty ended in another state."}, "notes": ["The hull is built from a list of measured and predicted phases of these elements, in the same method. Most of those were relaxed by a learned potential and then loosely by DFT, which in a few left the potential's cell as it was.", "In our tests the cohesive energies of 22 transition metals missed by 0.4 eV per atom on average, and a compound carries its elements' errors in proportion.", "The states at the Fermi level are averaged over about 0.1 eV.", "A label such as Pd1 counts that element's sites, in the structure's order.", "The formation energy is relative to fcc Pd (ferromagnetic in r²SCAN, unlike the real metal; the moments lower that metal by about 10 meV per Pd atom), fcc Ag and hcp Zn.", "Our list of phases has no other structure of this formula, so none was compared."], "values": {"formation_energy_eV_per_atom": -0.478, "energy_above_hull_meV_per_atom": 15, "cohesive_energy_eV_per_atom": 3.14, "band_gap_eV": 0.0, "states_at_fermi_level_per_eV_per_atom": 0.25, "unenhanced_sommerfeld_coefficient_mJ_per_K2_per_mol_of_atoms": 0.59, "density_g_per_cm3": 10.01, "volume_Å3_per_atom": 14.27, "magnetic_order": "none", "dimensions_of_bonding": 3, "is_polar": false, "nearest_neighbours_Å": {"Pd–Zn": 2.63, "Ag–Zn": 2.78}, "neighbours": {"Pd1": "8 Zn (4 at 2.63 and 4 at 2.64 Å) and 4 Pd at 2.90 Å", "Pd2": "8 Zn at 2.64 Å and 4 Pd at 2.90 Å", "Ag": "8 Zn at 2.78 Å and 4 Ag at 2.90 Å [cuboctahedron]", "Zn1": "8 Pd at 2.64 Å and 4 Zn at 2.90 Å", "Zn2": "4 Pd at 2.63 Å, 4 Ag at 2.78 Å and 4 Zn at 2.90 Å", "Zn3": "8 Pd at 2.64 Å and 4 Zn at 2.90 Å"}, "shortest_distances_of_other_pairs_Å": {"Pd–Ag": 3.53}, "lowest_mixture_of_other_formulas": [{"formula": "PdZn", "space_group": "P4/mmm", "share_of_atoms": 0.7, "formation_energy_eV_per_atom": -0.596, "structure_is_from": "the Materials Project"}, {"formula": "PdZn3", "space_group": "I4/mmm", "share_of_atoms": 0.2, "formation_energy_eV_per_atom": -0.376, "structure_is_from": "the Materials Project"}, {"formula": "Ag", "share_of_atoms": 0.1}], "energy_above_that_mixture_meV_per_atom": 15}, "structure": {"cell": {"a": 2.896, "c": 17.02}, "sites": [["Pd", "2g", 0, 0, 0.2072], ["Pd", "2g", 0, 0, 0.4024], ["Ag", "1a", 0, 0, 0], ["Zn", "1d", 0.5, 0.5, 0.5], ["Zn", "2h", 0.5, 0.5, 0.1104], ["Zn", "2h", 0.5, 0.5, 0.3049]], "relaxed_in": "r²SCAN", "before_relaxation": {"source": "a calculated one from the Alexandria database", "space_group": "P4/mmm", "cell": {"a": 3.065, "c": 15.75}, "sites": [["Pd", "2g", 0, 0, 0.2081], ["Pd", "2g", 0, 0, 0.4032], ["Ag", "1a", 0, 0, 0], ["Zn", "1d", 0.5, 0.5, 0.5], ["Zn", "2h", 0.5, 0.5, 0.111], ["Zn", "2h", 0.5, 0.5, 0.3057]]}}, "notes_on_the_results": {"notes": ["DFT reaches this structure both by itself and after a learned potential has taken the relaxation's first steps. No distortion of lower symmetry was looked for, except any that an order of spins or orbitals brings, so the crystal may be unstable against one.", "No lower state came from starting with parallel spins."]}, "run_times": {"relaxation_and_ground_state": ["The learned potential PET-MAD, first guess at the structure, which DFT may not use (10 atoms): 53 s on 4 vCPUs (Intel Xeon).", "r²SCAN single point, 6 runs (10 atoms): from 10 s (288 k-points, light settings) to 20 s (288 k-points, spin-polarised, light settings) on 4 vCPUs (AMD EPYC), summing to 88 s.", "r²SCAN relaxation, 4 runs (10 atoms): from 10 s (288 k-points, 7 steps) to 16 s (324 k-points, 7 steps) on 16 vCPUs (AMD EPYC), summing to 55 s.", "r²SCAN relaxation (10 atoms, 98 k-points, 5 steps): 16 s on 4 vCPUs (AMD EPYC).", "r²SCAN single point with band energies (10 atoms, 392 k-points, bands at 175 k-points): 12 s on 16 vCPUs (AMD EPYC).", "Together these used 28 vCPU-minutes."]}}